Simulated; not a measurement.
{"formula": "K4NpPu3O8", "space_group": "R-3m", "property": "refractive index and optical absorption", "method": {"name": "r²SCAN by independent particles, moved to HSE06's gap, without excitons, local fields, phonons or spin–orbit coupling", "program": "dft", "known_error": "We have no test on magnets, and in our tests on 54 other crystals with direct gaps over 1.2 eV, it missed the refractive index measured below the gap by 3% on average."}, "notes": ["Spin–orbit coupling, which is left out, splits a partly filled f shell, and may change the gap and this spectrum markedly.", "The onsets share the error of HSE06's gap. We have no test on such magnets, and in our tests on four magnetic dioxides of actinides HSE06 missed the measured gap by 0.3 eV on average.", "The remaining notes are on the crystal's structure and ground state.", "A partly filled 5f shell has several states in r²SCAN, and a calculation can end in one that is up to 0.1 eV per atom above the lowest, with another gap and another ranking of the magnetic orders.", "The ground state's moments on neptunium and plutonium are the spins alone, without the orbital moments that spin–orbit coupling brings. The real moments on neptunium and plutonium, and their order, may be quite different, or they may vanish.", "r²SCAN puts the filled 5f levels of neptunium and plutonium too high and the empty ones too low, so the real gap may be much wider than r²SCAN's, as it was by 1.5 to 2 eV in our tests of three dioxides.", "r²SCAN can choose the wrong magnetic order, or give one to a crystal that really has none."], "caution": "Some of these results are doubtful; see the notes after them.", "structure": {"cell": {"a": 7.189, "c": 18.634}, "sites": [["K", "3a", 0, 0, 0], ["K", "9e", 0.5, 0, 0], ["Np", "3b", 0, 0, 0.5], ["Pu", "9d", 0.5, 0, 0.5], ["O", "6c", 0, 0, 0.2308], ["O", "18h", 0.1675, 0.8325, 0.5635]], "relaxed_in": "r²SCAN", "starting_structure": "a calculated one from the Alexandria database"}, "values": {"refractive_index_at_long_wavelengths": 2.16, "electronic_permittivity": 4.68, "refractive_index_at_589_nm": 2.63, "refractive_index_at_589_nm_by_polarisation": {"across c": 2.88, "along c": 2.04}, "birefringence_at_long_wavelengths": 0.334, "birefringence_at_589_nm": 0.839, "abbe_number": null, "onset_of_direct_absorption_at_1_per_μm_eV": 2.01, "onset_above_band_gap_eV": 0.05, "onset_of_direct_absorption_at_10_per_μm_eV": 2.45, "direct_absorption_at_589_nm_per_μm": 4.7, "efficiency_of_an_ideal_solar_cell_0.5_μm_thick_by_direct_absorption_percent": 22.1}, "ground_state": {"method": "r²SCAN", "program": "dft", "energy_above_hull_meV_per_atom": 25, "magnetic_order": "antiferromagnetic"}, "notes_on_the_results": {"notes": ["Every transition is moved up by 1.09 eV, which makes the least direct gap 1.95 eV, as in HSE06. That is also its band gap. The calculated cell, of 32 atoms, is nearly 8 copies of a smaller one, whose bands it folds together, so the least direct gap here may be an indirect gap of that smaller cell.", "The transition across r²SCAN's least direct gap is forbidden or nearly so: its Kane energy 2|p|²/m is under 0.01 eV. No transition at that point up to 3.0 eV higher has a mean Kane energy of 1 eV.", "Up to 9 eV, the mean ε₂, smoothed by 0.1 eV, has peaks of 4.2 at 2.8 eV and 1.2 at 5.3 eV.", "Light of 589 nm lies above the direct gap, so the index there is the real part of a complex one, which we haven't tested and which can change fast with the wavelength. The mean index rises by 0.0466 from 656 to 486 nm, for an Abbe number of 34.8, which doesn't count, since the crystal absorbs at or near those wavelengths.", "Sunlight (AM1.5G) offers 15.6 mA/cm² above the band gap of 1.95 eV, of which a film 500 nm thick on a mirror, with no reflection at its front, absorbs 14.5. With only the radiative loss of a perfect absorber with that gap, a film's efficiency would be 22.1%. That is as uncertain as the absorption near the edge.", "The shift exceeds the gap that it corrects, so the strength of the absorption near the edge is uncertain. Where that absorption is strong, the index is uncertain too, even at long wavelengths. In a magnet one shift for all transitions is crude, and those within an ion's own shell, which colour many such crystals, are missing. With Np and Pu, spin–orbit coupling could lower the edge by anything from almost nothing to about 1.2 eV, and no value from this spectrum is corrected for that. If p, d or f levels of Np and Pu form a band edge, spin–orbit coupling mixes them, which can brighten a weak or forbidden transition, though not one that parity forbids. r²SCAN misplaces the f levels of Np and Pu, so the transitions from or to them are unreliable.", "The remaining notes are on the crystal's structure and ground state.", "Against the structure on which the magnetic orders were first compared, the lowest one's relaxation shifts atoms by up to 0.07 Å."]}, "run_times": {"this_property": ["HSE06 single point with band energies, 2 runs (32 atoms, 16 k-points, bands at 4 k-points, spin-polarised): 8.1 to 17 min each on 32 vCPUs (Intel Xeon).", "PBEsol+U single point, 2 runs (32 atoms, 4 k-points, spin-polarised): 49 to 55 s each on 4 vCPUs (Intel Xeon).", "PBEsol+U search for the lowest filling of the orbitals (32 atoms, 4 k-points, spin-polarised, light settings): 5.8 min on 4 vCPUs (Intel Xeon).", "r²SCAN single point with independent-particle optics, 2 runs (32 atoms, 100 k-points, spin-polarised): 2.1 min (1 k-point for the optics, 139 empty bands) and 96 min (207 empty bands, k·p interpolation between the k-points) on 16 vCPUs (Intel Xeon).", "Together these used 40 vCPU-hours."]}}